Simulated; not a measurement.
{"formula": "Nb2OF8", "space_group": "P2/c", "property": "point defect", "of": {"defect": "interstitial H"}, "method": {"name": "r²SCAN+rVV10 supercell at one k-point, searched from several starting structures in PBEsol, corrected for its size, and set against HSE06's band edges", "program": "VASP 6.6.1, with our DFT code for the band edges and the permittivity, and pydefect 0.10.1 for the correction"}, "notes": ["Charges from +1 to −1 were calculated, in a supercell of 88 atoms whose images lie 9.9 Å apart. There, at one mean-value k-point, away from Γ, VASP relaxed twelve defect structures with PBEsol, and then, with r²SCAN+rVV10, the best at each charge that the defect held. A relaxation stops, often at its first step in the second functional, once it is predicted to gain under 4 meV more in the first or 8 meV in the second, and that gain is counted. One that runs out of steps may have up to 50 meV left. The size correction (after Kumagai and Oba) uses a static permittivity of 5.1 to 8.0 by axis.", "The remaining notes are on the crystal's structure and ground state.", "In a wide-gap oxide of Ti, V, Nb, Ta, Mo or W, the gap in r²SCAN+rVV10 is typically 0 to 15% below the measured edge of absorption, by our tests."], "caution": "Some of these results are doubtful; see the notes after them.", "values": {"host_band_gap_eV": 6.38, "stable_charges": [1, 0, -1], "transition_levels": [{"charges": "+1/0", "above_valence_band_eV": 4.2, "below_conduction_band_eV": 2.18, "kind": "electron localised at the defect"}, {"charges": "0/-1", "above_valence_band_eV": null, "below_conduction_band_eV": null}], "formation_energy_with_fermi_level_at_valence_band_top_eV": {"+1": -3.52, "0": 0.68, "-1": 7.0}, "formation_energy_with_fermi_level_in_mid_gap_eV": -0.33, "growth_for_these_energies": {"favours_the_defect": "most", "chemical_potentials_from_elements_at_0_K_eV": {"H": -0.71}, "in_equilibrium_with": ["H₂ gas at 1000 K and 1 bar"]}, "unpaired_electrons": {"+1": 0, "0": 1, "-1": 0}, "capture_of_a_carrier": {"charge_before": 0, "captures": "hole", "zero_phonon_line_eV": 4.2, "relaxation_energy_eV": 1.14, "mean_phonon_energy_meV": 79, "huang_rhys_factor": null, "classical_barrier_to_nonradiative_capture_eV": 2.04, "emission_peak_if_radiative_eV": 3.06, "emission_width_at_300_K_eV": 0.74}}, "structure": {"cell": {"a": 8.514, "b": 4.965, "c": 15.336, "beta": 105.94}, "sites": [["Nb", "4g", 0.036, 0.0937, 0.1538], ["Nb", "4g", 0.422, 0.2376, 0.6197], ["O", "4g", 0.2048, 0.06, 0.6277], ["F", "2e", 0, 0.8149, 0.25], ["F", "2f", 0.5, 0.9249, 0.25], ["F", "4g", 0.0197, 0.4261, 0.0987], ["F", "4g", 0.1374, 0.069, 0.9286], ["F", "4g", 0.1485, 0.2335, 0.2775], ["F", "4g", 0.3273, 0.3804, 0.5074], ["F", "4g", 0.3518, 0.5175, 0.682], ["F", "4g", 0.3656, 0.3508, 0.8595], ["F", "4g", 0.4642, 0.105, 0.081]], "relaxed_in": "r²SCAN+rVV10", "starting_structure": "a calculated one from the Materials Project"}, "ground_state": {"method": "r²SCAN+rVV10", "program": "our DFT code", "energy_above_hull_meV_per_atom": 42, "magnetic_order": "none"}, "notes_on_the_results": {"notes": ["Aligned by the mean electrostatic potential, HSE06's valence-band top lies 0.87 eV below r²SCAN+rVV10's, and its conduction-band bottom 0.43 eV above r²SCAN+rVV10's, whose gap is 5.08 eV with the supercell's settings. Unless it is said below, a deep level stays put while those edges move, so its depth changes by that edge's shift.", "At the level (+1/0) the electron is localised on a single Nb (one with 5 F and 1 O neighbours). Its energy is taken from the orbital that it fills, in the distorted cell with that orbital empty, since r²SCAN would spread it out, and moves with the conduction-band bottom from r²SCAN to HSE06. The level (0/−1) isn't settled, since if the localised electron comes out too deep, it comes out too near the conduction band. The crossing (+1/−1) doesn't depend on that, and lies 5.26 eV above the valence-band top.", "At a charge of +1, it has 2 F at 1.14 to 1.18 Å. At a charge of −1, it has 2 Nb at 1.91 Å, 2 F at 2.20 Å and 2 O at 2.28 Å. At a charge of 0 the defect has the localised electron. 79% of its orbital is on one Nb, with 7% on one F nearby. The Nb's 5 bonds to F, of 1.85 to 2.07 Å, lengthen by between 0.02 and 0.20 Å, and its bond to O, of 2.04 Å, lengthens by 0.11 Å. Another bond of 1.14 Å, between one F and one H, lengthens by 0.34 Å.", "At a charge of 0 the defect can capture a hole from the valence-band top, which frees 4.20 eV. The atoms then move, by 4.4 amu^½ Å in mass-weighted distance, and give 1.14 eV to phonons, so the emission peaks at 3.06 eV. Of that relaxation, 0.35 eV is the correction for the cell's size, mostly for the ions' polarisation beyond it. The motion and its forces are only those within the cell. By the forces that set off that motion, the phonons' mean energy is 79 meV, and so the Huang–Rhys factor is 15. That makes the band 0.71 eV wide at half its height in the cold, and 0.74 eV at 300 K. The two states' parabolas cross 2.0 eV up, which is the classical barrier to capture without light. Any error in HSE06's gap passes into these energies. Stiff modes rule the phonons' mean energy, and far softer ones the atoms' motion, so that Huang–Rhys factor can't be trusted. The hole is taken from its band's edge, though by this method it first traps itself in this crystal, by 1.63 eV, which would lower the zero-phonon line by as much. In our tests in GaN, this method's emission peaks were 0.15 to 0.9 eV too low.", "By this method an electron also traps itself in the perfect crystal, by 0.87 eV, so no more than the rest of its depth binds it to the defect.", "These numbers aren't settled, and are only for information. Counted from the valence-band top, the runs put the level (0/−1) at 6.33 eV.", "H₂ is taken as no richer than at 1000 K and 1 bar, and all else is at 0 K. Steam and hydrogen's other gaseous compounds are counted only as solids at 0 K, so in a crystal that hydrogen reduces easily the true formation energy is higher. With the Fermi level less than 3.52 eV above the valence-band top its energy is below zero, so it would form until it had pushed the Fermi level back.", "The charge 0 may not be stable, since its electron moves with a band edge that may lie far beyond HSE06's. Only its likeliest places were calculated, so a lower one may have been missed. Only the nearest neighbours are listed, so longer bonds may be left out. In such a compound of Nb, HSE06's gap may be too wide as well as too narrow, and the levels' depths err with it. The edges' error also passes into the formation energies of charged states, and of those with a shallow or localised carrier.", "The remaining notes are on the crystal's structure and ground state.", "The crystal's relaxation moved far from the starting structure."], "on_the_method": {"known_error": "This sort of defect wasn't checked systematically, but donors' levels deeper than 0.1 eV were 0.4 eV from measured ones on average, and anion vacancies' 0.6 eV; formation energies were 0.5 eV off for Schottky and Frenkel pairs, nearly all in halides, and a like calculation of neutral oxygen vacancies was 0.8 eV off."}}, "run_times": {"this_property": ["Our DFT code, r²SCAN single point (44 atoms, 18 k-points): 27 s on 4 vCPUs (Intel Xeon 6975P-C).", "Our DFT code, r²SCAN single point (44 atoms, 64 k-points): 20 s on 16 vCPUs (AMD EPYC).", "Our DFT code, r²SCAN single point with band energies, 4 runs (44 atoms): from 12 s (18 k-points, bands at 11 k-points) to 29 s (18 k-points, bands at 60 k-points) on 16 vCPUs, summing to 83 s.", "Our DFT code, HSE06 single point with band energies (44 atoms, 8 k-points, bands at 2 k-points): 2.2 min on 16 vCPUs (AMD EPYC).", "Our DFT code, r²SCAN DFPT Γ-point phonons, permittivity and Born charges with their ground state (44 atoms, 18 k-points, further k-points of its own for the field's response): 3.5 min on 16 vCPUs (Intel Xeon).", "pydefect, finite-size charge corrections, 18 runs: 2 to 3 s each on 4 vCPUs (AMD EPYC), summing to 46 s.", "Its runs, timed or not, include those on the perfect crystal, and any on an element, but not those behind its hull of competing phases."]}}